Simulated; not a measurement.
{"formula": "K3YF6", "space_group": "P2_1/c", "property": "the optical frequencies, with the atoms that move in each", "method": {"name": "lattice dynamics at Γ, starting from the crystal as relaxed in PBE", "program": "our DFT code", "run_in": "PBE", "as_run": ["Our DFT code calculated the vibrations at Γ by perturbation theory in PBE, for the relaxed crystal."], "in_general": "The harmonic frequencies at the zone centre of the primitive cell are calculated in the ground state's own method and magnetic order, for a metal or an insulator. They leave out the longitudinal shift, anharmonicity and the rest of the zone, so they can't show that a crystal is stable. Against 15 or more crystals' measurements, r²SCAN's and HSE06's highest frequency was typically 2 or 3% off, more if soft. Our DFT code gives the force constants, or VASP the forces on displaced atoms, from which our own scripts take them. The scripts impose the crystal's symmetry and the acoustic sum rule, and find the modes."}, "notes": ["Our DFT code calculated the vibrations at Γ by perturbation theory in PBE, for the relaxed crystal."], "structure": {"cell": {"a": 6.401, "b": 6.644, "c": 11.113, "beta": 124.39}, "sites": [["K", "2a", 0, 0, 0], ["K", "4e", 0.2259, 0.05, 0.7429], ["Y", "2d", 0.5, 0, 0.5], ["F", "4e", 0.1739, 0.178, 0.451], ["F", "4e", 0.2539, 0.7334, 0.4241], ["F", "4e", 0.3953, 0.0631, 0.2788]], "relaxed_in": "PBE", "starting_structure": "a calculated one from the Materials Project"}, "values": {"lowest_optical_vibration_at_Γ_in_cm⁻¹": 35, "highest_vibration_at_Γ_without_the_longitudinal_shift_in_cm⁻¹": 443}, "notes_on_the_results": {"notes": ["Optical vibrations at Γ in cm⁻¹, each with the element that has the largest share of its kinetic energy: 35 (59% F), 38 (54% F), 39 (63% F), 53 (82% F), 62 (80% F), 72 (70% K), 77 (36% K), 79 (44% K), 88 (70% K), 91 (69% F), 93 (70% K), 96 (91% K), 96 (79% F), 99 (45% K), 99 (66% F), 104 (65% K), 104 (83% K), 120 (73% F), 121 (46% K), 121 (80% K), 131 (48% K), 133 (80% K), 133 (72% K), 134 (73% K), 141 (56% F), 141 (51% F), 145 (54% F), 148 (50% F), 152 (43% F), 156 (60% K), 159 (51% F), 163 (47% F), 177 (70% F), 184 (69% F), 184 (94% F), 189 (67% F), 202 (100% F), 206 (56% F), 208 (88% F), 210 (100% F), 212 (98% F), 216 (65% F), 217 (56% F), 229 (78% F), 230 (99% F), 340 (100% F), 349 (100% F), 350 (74% F), 350 (100% F), 354 (73% F), 357 (73% F), 372 (72% F), 374 (99% F), 376 (73% F), 390 (68% F), 441 (100% F), 443 (100% F). In a polar crystal these are the transverse frequencies.", "Each element's frequency in cm⁻¹, if one of its atoms moved in every primitive cell, all in step, with the other atoms held, as a root mean square over sites and directions: K 123, Y 223 and F 241. The root mean square of all the frequencies at Γ, with the three acoustic ones as zero, is 210 cm⁻¹."]}, "run_times": {"this_calculation": ["Our DFT code, PBE DFPT Γ-point phonons with their ground state (20 atoms, 24 k-points): 78 s on 16 vCPUs (AMD EPYC)."]}}